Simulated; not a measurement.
{"series": "W through sheets with O in place of one chalcogen of the upper face", "what_changes": "the sheet", "about": "These values are gathered from the members' own records, and the series may have further members that aren't given here. A pair of members is compared in the methods that have both. The methods disagree on it if two put it in opposite orders, each by more than any stated margin, and it's otherwise too close to tell if one is within that margin. Signs are counted likewise. A percentage is null where the mean size is within the margin. Agreement between methods doesn't show that they're right.", "quantities": [{"quantity": "the barrier for one neutral atom to pass through, from where it lands on the upper face (0 where it falls into the opening; a low one can hide a deep trap, as it leaves out the energy to get away), in eV", "methods_and_checks": ["Plane-wave PAW DFT in our DFT code, on a neutral, free-standing sheet. r²SCAN+rVV10 (in TaS₂ and NbS₂, rev-vdW-DF2) relaxed the minima and paths, which the learned potential PET-MAD-S 1.6 proposed, and the other functionals are single points at its structures. The barriers are unchecked, as we found no measured one for a metal's passage through a known opening. Against related measurements, mostly on supported sheets or bulk crystals, r²SCAN+rVV10 missed two of our marks. Taking a top under the free atom's energy plus 0.3 eV as passable, it gave 4 of 5 reported outcomes (3 of them inferred with DFT's help), but not the only one that was blocked, Au at bilayer silica. For K on graphene it gave a binding 46% (0.46 eV) stronger, and a height just over 7% lower, than those on graphite, against marks of 25% and 7%. It met our marks on 6 bond lengths in graphene's holes (1.2% off on average; 4 are EXAFS fits of N-doped carbon powders) and on adatoms' sites and magnetism (5 of 6 right, but not Co's site). The search can miss a lower path or minimum. A second one, with other random starts and twice the effort, moved 5 of 58 random cases' barriers by over 0.1 eV: one down by 0.4 eV (53%), and four up by 8 to 14%. Another learned potential led DFT to a barrier over 0.1 eV lower in 2 of 27 (by 4 to 5%), and to such a deeper minimum in 1 of 28 (by 7% of its binding). Cells about twice as large moved 10 barriers by 0.05 eV on average (1.5% of their mean, but 45% of the smallest), and their binding energies by up to 7%, though the cases that depend most on the k-mesh weren't among them. In 4 cases VASP, on the same structures, differed by up to 0.02 eV in the barrier (at most 8%) and up to 0.13 eV in the binding energy (29% of that one)."], "members": [{"member": "monolayer 1H-MoSe₂", "note": "A trap lies on the path, out of which the atom has to climb about 2.8 eV in r²SCAN+rVV10, more than the barrier from above. On the way from below the atom meets a trap, out of which it has to climb about 2.1 eV in r²SCAN+rVV10, more than the barrier from that side. A negative barrier means that those single points put the top's structure under the landing's, so that they show no barrier at that structure. The top is a crossing of two electronic states, and not a smooth saddle. Other functionals would put that crossing elsewhere, so their single points there are probably too low.", "r²SCAN+rVV10": 0.99, "HSE06+rVV10": 1.04, "rev-vdW-DF2": 0.91, "RPBE": 0.7}, {"member": "monolayer 1H-MoS₂", "note": "A trap lies on the path, out of which the atom has to climb about 3.7 eV in r²SCAN+rVV10, more than the barrier from above. In r²SCAN+rVV10 the cell's moment is 4 μB at the upper landing and 0 at the top, so the barrier assumes that the spin changes freely on the way. At the landing from below the guest has pulled one of the sheet's atoms from its place, so the opening has changed.", "r²SCAN+rVV10": 1.78, "HSE06+rVV10": 1.33, "rev-vdW-DF2": 1.48, "RPBE": 1.68}, {"member": "monolayer 1H-MoTe₂", "note": "In r²SCAN+rVV10 the cell's moment is 0 μB at the upper landing and 4 at the top, so the barrier assumes that the spin changes freely on the way. The top is a crossing of two electronic states, and not a smooth saddle. Other functionals would put that crossing elsewhere, so their single points there are probably too low.", "r²SCAN+rVV10": 4.91, "HSE06+rVV10": 5.53, "rev-vdW-DF2": 5.0, "RPBE": 4.44}, {"member": "monolayer 1H-TaS₂", "rev-vdW-DF2": 2.78, "r²SCAN+rVV10": 3.0, "RPBE": 2.76}, {"member": "monolayer 1H-WSe₂", "note": "A trap lies on the path, out of which the atom has to climb about 3.2 eV in r²SCAN+rVV10, more than the barrier from above. On the way from below the atom meets a trap, out of which it has to climb about 2.5 eV in r²SCAN+rVV10, more than the barrier from that side. A negative barrier means that those single points put the top's structure under the landing's, so that they show no barrier at that structure. In r²SCAN+rVV10 the cell's moment is 0 μB at the upper landing and 4 at the top, so the barrier assumes that the spin changes freely on the way. The top is a crossing of two electronic states, and not a smooth saddle. Other functionals would put that crossing elsewhere, so their single points there are probably too low.", "r²SCAN+rVV10": 1.42, "HSE06+rVV10": 1.42, "rev-vdW-DF2": 1.65, "RPBE": 1.23}, {"member": "monolayer 1H-WS₂", "note": "A trap lies on the path, out of which the atom has to climb about 3.6 eV in r²SCAN+rVV10, more than the barrier from above. On the way from below the atom meets a trap, out of which it has to climb about 4.2 eV in r²SCAN+rVV10, more than the barrier from that side. In r²SCAN+rVV10 the cell's moment is 4 μB at the upper landing and 0 at the top, so the barrier assumes that the spin changes freely on the way.", "r²SCAN+rVV10": 2.32, "HSE06+rVV10": 2.1, "rev-vdW-DF2": 2.23, "RPBE": 2.44}], "agreement": {"margin": 0.1, "all methods": {"on_each_member's_sign": {"agree": 6, "disagree": 0}, "on_each_pair's_order": {"agree": 14, "disagree": 1}}, "rev-vdW-DF2 against r²SCAN+rVV10": {"on_each_member's_sign": {"agree": 6, "disagree": 0}, "on_each_pair's_order": {"agree": 14, "disagree": 1}, "mean_difference": -0.0617, "mean_absolute_difference_as_percent_of_the_mean_size": 7.0, "mean_absolute_difference_in_changes_between_members_as_percent_of_their_mean_size": 14.4}, "RPBE against r²SCAN+rVV10": {"on_each_member's_sign": {"agree": 6, "disagree": 0}, "on_each_pair's_order": {"agree": 15, "disagree": 0}, "mean_difference": -0.195, "mean_absolute_difference_as_percent_of_the_mean_size": 9.8, "mean_absolute_difference_in_changes_between_members_as_percent_of_their_mean_size": 14.3}, "HSE06+rVV10 against r²SCAN+rVV10": {"on_each_member's_sign": {"agree": 5, "disagree": 0}, "on_each_pair's_order": {"agree": 9, "disagree": 0, "too_close_to_tell": 1}, "mean_difference": 0.0, "mean_absolute_difference_as_percent_of_the_mean_size": 11.7, "mean_absolute_difference_in_changes_between_members_as_percent_of_their_mean_size": 27.6}}}, {"quantity": "the atom's binding energy in the deepest minimum that was found at the opening with the sheet's atoms in their places, from the free atom (positive where it binds), in eV", "methods_and_checks": ["Plane-wave PAW DFT in our DFT code, on a neutral, free-standing sheet. r²SCAN+rVV10 (in TaS₂ and NbS₂, rev-vdW-DF2) relaxed the minima and paths, which the learned potential PET-MAD-S 1.6 proposed, and the other functionals are single points at its structures. The barriers are unchecked, as we found no measured one for a metal's passage through a known opening. Against related measurements, mostly on supported sheets or bulk crystals, r²SCAN+rVV10 missed two of our marks. Taking a top under the free atom's energy plus 0.3 eV as passable, it gave 4 of 5 reported outcomes (3 of them inferred with DFT's help), but not the only one that was blocked, Au at bilayer silica. For K on graphene it gave a binding 46% (0.46 eV) stronger, and a height just over 7% lower, than those on graphite, against marks of 25% and 7%. It met our marks on 6 bond lengths in graphene's holes (1.2% off on average; 4 are EXAFS fits of N-doped carbon powders) and on adatoms' sites and magnetism (5 of 6 right, but not Co's site). The search can miss a lower path or minimum. A second one, with other random starts and twice the effort, moved 5 of 58 random cases' barriers by over 0.1 eV: one down by 0.4 eV (53%), and four up by 8 to 14%. Another learned potential led DFT to a barrier over 0.1 eV lower in 2 of 27 (by 4 to 5%), and to such a deeper minimum in 1 of 28 (by 7% of its binding). Cells about twice as large moved 10 barriers by 0.05 eV on average (1.5% of their mean, but 45% of the smallest), and their binding energies by up to 7%, though the cases that depend most on the k-mesh weren't among them. In 4 cases VASP, on the same structures, differed by up to 0.02 eV in the barrier (at most 8%) and up to 0.13 eV in the binding energy (29% of that one)."], "members": [{"member": "monolayer 1H-MoSe₂", "note": "In r²SCAN+rVV10 a minimum with an atom of the sheet out of its place lies 1.0 eV deeper. The top is a crossing of two electronic states, and not a smooth saddle. Other functionals would put that crossing elsewhere, so their single points there are probably too low.", "r²SCAN+rVV10": 4.21, "HSE06+rVV10": 4.35, "rev-vdW-DF2": 4.65, "RPBE": 3.44}, {"member": "monolayer 1H-MoS₂", "note": "In r²SCAN+rVV10 a minimum with an atom of the sheet out of its place lies 0.82 eV deeper. At the landing from below the guest has pulled one of the sheet's atoms from its place, so the opening has changed.", "r²SCAN+rVV10": 4.33, "HSE06+rVV10": 4.46, "rev-vdW-DF2": 4.79, "RPBE": 3.58}, {"member": "monolayer 1H-MoTe₂", "note": "In its deepest minimum the guest has opened a bond of the sheet, and pushed one Mo 1.5 Å from its site. That minimum still counts, as each atom keeps at least half of its bonds. The top is a crossing of two electronic states, and not a smooth saddle. Other functionals would put that crossing elsewhere, so their single points there are probably too low.", "r²SCAN+rVV10": 5.73, "HSE06+rVV10": 6.45, "rev-vdW-DF2": 6.09, "RPBE": 4.77}, {"member": "monolayer 1H-TaS₂", "rev-vdW-DF2": 7.46, "r²SCAN+rVV10": 6.71, "RPBE": 6.27}, {"member": "monolayer 1H-WSe₂", "note": "In r²SCAN+rVV10 a minimum with an atom of the sheet out of its place lies 1.48 eV deeper. The top is a crossing of two electronic states, and not a smooth saddle. Other functionals would put that crossing elsewhere, so their single points there are probably too low.", "r²SCAN+rVV10": 3.32, "HSE06+rVV10": 3.34, "rev-vdW-DF2": 3.85, "RPBE": 2.59}, {"member": "monolayer 1H-WS₂", "note": "In r²SCAN+rVV10 a minimum with an atom of the sheet out of its place lies 1.31 eV deeper.", "r²SCAN+rVV10": 3.31, "HSE06+rVV10": 3.33, "rev-vdW-DF2": 3.87, "RPBE": 2.6}], "agreement": {"margin": 0.1, "all methods": {"on_each_member's_sign": {"agree": 6, "disagree": 0}, "on_each_pair's_order": {"agree": 14, "disagree": 0, "too_close_to_tell": 1}}, "rev-vdW-DF2 against r²SCAN+rVV10": {"on_each_member's_sign": {"agree": 6, "disagree": 0}, "on_each_pair's_order": {"agree": 14, "disagree": 0, "too_close_to_tell": 1}, "mean_difference": 0.517, "mean_absolute_difference_as_percent_of_the_mean_size": 11.2, "mean_absolute_difference_in_changes_between_members_as_percent_of_their_mean_size": 9.8}, "RPBE against r²SCAN+rVV10": {"on_each_member's_sign": {"agree": 6, "disagree": 0}, "on_each_pair's_order": {"agree": 14, "disagree": 0, "too_close_to_tell": 1}, "mean_difference": -0.727, "mean_absolute_difference_as_percent_of_the_mean_size": 15.8, "mean_absolute_difference_in_changes_between_members_as_percent_of_their_mean_size": 11.5}, "HSE06+rVV10 against r²SCAN+rVV10": {"on_each_member's_sign": {"agree": 5, "disagree": 0}, "on_each_pair's_order": {"agree": 9, "disagree": 0, "too_close_to_tell": 1}, "mean_difference": 0.206, "mean_absolute_difference_as_percent_of_the_mean_size": 4.9, "mean_absolute_difference_in_changes_between_members_as_percent_of_their_mean_size": 26.0}}}]}